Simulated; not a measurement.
{"subject": "Diffusion of one Nb adatom at a B step (with a triangular microfacet) of Re(0001)", "series": ["Adatoms at a B step (with a triangular microfacet) of Re(0001), in which the adatom changes", "Nb adatoms at a B step (with a triangular microfacet) of metals' close-packed faces, in which the substrate's metal changes"], "substrate": "The cell has Re₁₀₈ and one adatom, in 8.25 × 19.58 Å at 90°, and is 25.1 Å high. It was cut from the hcp crystal (a = 2.752 Å in r²SCAN+rVV10, and r²SCAN+rVV10's c/a of 1.618), with close-packed rows along x, and its lowest 54 atoms are held. The slab is the vicinal (1 0 -1 8) face, whose straight steps have no kinks and lie only four or five rows apart. The clean slab was relaxed in each semilocal method, also from one random shake, which found nothing lower by over 0.02 eV. No other reconstruction was tried, whatever the real face does.", "method": {"r²SCAN+rVV10": "Plane-wave PAW in the DFT code, with a cutoff of 450 eV (the middle of a smooth one), 4 × 2 k-points shifted off Γ, Gaussian smearing of 0.15 eV extrapolated to zero, and a dipole correction. Sites and saddles were run without spin, unless a test of each found a lower magnetic state. Each site and saddle is converged to 0.03 eV/Å on DFT's own forces, and each saddle's DFT curvature along its path is negative or nearly zero, unless a doubt says otherwise. Forces had an SCF tolerance of 1e-6 eV an atom, which is looser than the default. Each energy had the default, and the program's search for lower electronic states.", "PBEsol": "Converged in the same way at its own lattice constant (-0.0%), with a cutoff of 420 eV. Its points began at r²SCAN+rVV10's, and it had no search of its own for other sites or paths.", "RPBE": "Converged in the same way at its own lattice constant (+1.2%), with a cutoff of 420 eV. Its points began at r²SCAN+rVV10's, and it had no search of its own for other sites or paths.", "search": "The learned potential PET-MAD-S v1.6.0, corrected to this case's 46 r²SCAN+rVV10 points, proposed the structures. From 17 unlike places it found 8 sites and traced 5 paths between sites, and 1 exchange with one surface atom, of which DFT followed the lowest if it came within about 0.6 eV of the hops. Every energy here is DFT's, but which sites a saddle joins, and the stability of each point in other directions, rest on that corrected potential.", "left_out": "The energies have no zero-point or thermal part, and no spin–orbit coupling. The cell is neutral, and the surface has no defects but those named."}, "known_errors": ["Against 5 measured barriers along steps, r²SCAN+rVV10's median error is 35% (0.27 eV), and against 10 measured Ehrlich–Schwoebel barriers it is 0.15 eV (120% of their mean size), with 0.68 eV the worst. PBEsol's are 39% and 136%, and RPBE's 30% and 98%. Always guessing the median measured value would err by 18% and 0.05 eV (44%), so both miss our marks. It was noticed afterwards that one measured descent probably counts from a trap at the step's brink. Counted so, r²SCAN+rVV10's median error falls to 0.10 eV (85%), which still misses. Real steps have kinks, at which descent can be easier. On flat faces, mostly of metals, r²SCAN+rVV10's barriers have a median error of 26% against 87 measurements, which misses our mark of 20%.", "Against 26 measured adsorption energies of metal atoms, nearly all on metals, r²SCAN+rVV10's median error is 26% (0.53 eV; always guessing the measured median gives 15%), and it binds too strongly in 21. That misses our mark of 10%.", "A harder search from other starts, begun on another potential, was made for 7 random cases of this sort (1 slower one had not ended, and may do worse). It changed none of 27 barriers by over 0.03 eV, and 1 more had a value in only one of the searches. Rearranged structures are only met by chance, and it met one over 0.1 eV below the usual search's lowest in none of those cases.", "In 4 random cases at steps, one more layer with a finer k-mesh and more vacuum changed barriers by a mean of 0.02 eV (4% of their mean size) and at most 0.05 eV, and adsorption energies by a mean of 0.01 eV (1% or less of their mean size) and at most 0.01 eV. It changed one case's Ehrlich–Schwoebel barriers by more, from +0.09 to -0.06 eV by a hop, and from -0.07 to -0.16 by exchange. Wider terraces weren't tried. "], "meanings": "An adsorption energy is from the clean slab and the free atom, and is negative where the atom binds. The terrace's hop runs along the step, between the first and second rows behind the edge's own. A barrier for descending counts from the lowest site at the brink, or from the terrace's if the brink has none. An Ehrlich–Schwoebel barrier is the descent's saddle less that of the terrace's hop. In an exchange the adatom takes the place of an atom of the edge, and pushes it out to the step's foot. Exchange on the terrace and along the foot isn't covered, though on some (100) faces it is the terrace's easier move.", "energies_eV": {"barrier for hopping on the terrace": {"r²SCAN+rVV10": 0.244, "PBEsol": 0.244, "RPBE": 0.225}, "barrier for hopping along the step's foot": {"r²SCAN+rVV10": 0.266, "PBEsol": 0.232, "RPBE": 0.233}, "barrier for descending by a hop": {"r²SCAN+rVV10": 1.475, "PBEsol": 1.454, "RPBE": 1.322}, "Ehrlich–Schwoebel barrier, by a hop": {"r²SCAN+rVV10": 1.273, "PBEsol": 1.257, "RPBE": 1.133}, "barrier for descending by exchange": {"r²SCAN+rVV10": 1.035, "PBEsol": 1.007, "RPBE": 0.981}, "Ehrlich–Schwoebel barrier, by exchange": {"r²SCAN+rVV10": 0.832, "PBEsol": 0.81, "RPBE": 0.792}, "energy at the step's foot, from the terrace": {"r²SCAN+rVV10": -0.956, "PBEsol": -0.967, "RPBE": -0.793}, "adsorption energy at the step's foot": {"r²SCAN+rVV10": -7.113, "PBEsol": -7.937, "RPBE": -6.587}}, "agreement_between_methods": ["The barrier for hopping along the step's foot spans 0.034 eV among these 3 methods, or 14% of their mean size.", "The adsorption energy at the step's foot spans 1.350 eV among these 3 methods, or 19% of their mean size.", "Of descent by a hop and descent by exchange, descent by exchange is lower in r²SCAN+rVV10, PBEsol and RPBE.", "They agree on the sign of each energy that more than one of them gives."], "rates_per_second": {"about": "At 25, 100, 250 and 400 °C, for crossing one copy of that saddle from the site that its barrier counts from, by transition-state theory with no tunnelling or recrossing. Every method takes r²SCAN+rVV10's prefactors, which treat the adatom alone, on a held slab, as a quantum harmonic oscillator. The prefactors haven't been checked against measurements, and an error of 0.1 eV in a barrier changes a rate 49-fold at 25 °C and 5.6-fold at 400 °C.", "hopping on the terrace": {"prefactor": "2.3e12, 2.3e12, 2.3e12, 2.3e12 (from vibrations of 3.2, 3.2 and 7.7 THz at the site, and 4.4 and 7.6 THz across the saddle)", "r²SCAN+rVV10": "1.7e8, 1.2e9, 1.0e10, 3.4e10", "PBEsol": "1.7e8, 1.2e9, 1.0e10, 3.4e10", "RPBE": "3.6e8, 2.1e9, 1.5e10, 4.7e10", "fastest_over_slowest": "2.1, 1.8, 1.5, 1.4"}, "hopping along the step's foot": {"prefactor": "2.4e12, 2.4e12, 2.4e12, 2.4e12 (from vibrations of 3.0, 4.0 and 6.5 THz at the site, and 5.1 and 6.3 THz across the saddle)", "r²SCAN+rVV10": "7.7e7, 6.2e8, 6.6e9, 2.5e10", "PBEsol": "2.9e8, 1.8e9, 1.4e10, 4.4e10", "RPBE": "2.8e8, 1.7e9, 1.4e10, 4.4e10", "fastest_over_slowest": "3.8, 2.9, 2.1, 1.8"}, "descending by a hop": {"prefactor": "3.1e12, 3.1e12, 3.1e12, 3.1e12 (from vibrations of 3.1, 3.3 and 7.7 THz at the site, and 3.6 and 7.0 THz across the saddle)", "r²SCAN+rVV10": "3.7e-13, 3.7e-8, 1.9e-2, 2.8e1", "PBEsol": "8.3e-13, 7.2e-8, 3.0e-2, 4.0e1", "RPBE": "1.4e-10, 4.3e-6, 5.7e-1, 3.9e2", "fastest_over_slowest": "3.9e2, 1.2e2, 30, 14"}, "descending by exchange": {"prefactor": "2.3e12, 2.3e12, 2.3e12, 2.3e12 (assumed to be that for hopping on the terrace, so these rates may be tenfold off or more)", "r²SCAN+rVV10": "7.3e-6, 2.4e-2, 2.4e2, 4.1e4", "PBEsol": "2.2e-5, 5.7e-2, 4.5e2, 6.6e4", "RPBE": "6.0e-5, 1.3e-1, 8.1e2, 1.0e5", "fastest_over_slowest": "8.2, 5.4, 3.3, 2.5"}}, "sites_and_saddles_in_r²SCAN+rVV10": {"terrace site": {"nearest_neighbours_A": "1 Re at 2.49, 2 Re at 2.50", "distance_beyond_the_edge's_row_A": -3.89, "height_over_the_edge's_row_A": 1.99, "most_displaced_atom_of_the_slab": "Re, by 0.10 Å", "adatom's_Bader_charge_e": 0.69, "adatom's_Hirshfeld_moment_muB": 0.0, "change_in_the_work_function_eV": -0.47, "atoms_around_the_adatom_A": "Nb 0.00 0.00 0.00; Re 0.00 2.03 -1.44; Re -1.44 -0.33 -2.02; Re 1.44 -0.33 -2.02; Re 0.00 -2.58 -2.57; Re -2.73 1.99 -1.49; Re 2.74 1.98 -1.50; Re 0.00 0.95 -3.89"}, "saddle on the terrace": {"energy_over_the_terrace_site_eV": 0.244, "nearest_neighbours_A": "1 Re at 2.41, 1 Re at 2.42", "distance_beyond_the_edge's_row_A": -3.48, "height_over_the_edge's_row_A": 2.0, "most_displaced_atom_of_the_slab": "Re, by 0.14 Å", "adatom's_Bader_charge_e": 0.65, "adatom's_Hirshfeld_moment_muB": 0.0, "change_in_the_work_function_eV": -0.49, "adatom's_rough_share_of_the_motion_along_the_path": 0.93, "atoms_around_the_adatom_A": "Nb 0.00 0.00 0.00; Re 0.76 1.67 -1.56; Re -0.75 -0.80 -2.15; Re -2.02 1.55 -1.49; Re 2.06 -0.71 -2.09; Re 0.69 0.55 -3.99; Re -0.69 3.85 -1.18; Re 0.68 -3.00 -2.69; Re 3.45 1.59 -1.61; Re -3.46 -0.67 -2.17"}, "site at the brink": {"energy_over_the_terrace_site_eV": 0.042, "nearest_neighbours_A": "1 Re at 2.43, 2 Re at 2.51", "distance_beyond_the_edge's_row_A": -1.43, "height_over_the_edge's_row_A": 1.97, "most_displaced_atom_of_the_slab": "Re, by 0.11 Å", "adatom's_Bader_charge_e": 0.67, "adatom's_Hirshfeld_moment_muB": 0.0, "change_in_the_work_function_eV": -0.46, "atoms_around_the_adatom_A": "Nb 0.00 0.00 0.00; Re 0.00 1.90 -1.51; Re -1.44 -0.45 -2.00; Re 1.44 -0.45 -2.00; Re -2.73 1.83 -1.60; Re 2.73 1.83 -1.60; Re 0.00 -2.69 -2.60; Re 0.00 0.87 -3.86"}, "saddle of the descent by a hop": {"energy_over_the_terrace_site_eV": 1.517, "nearest_neighbours_A": "2 Re at 2.36", "distance_beyond_the_edge's_row_A": 0.61, "height_over_the_edge's_row_A": 1.8, "most_displaced_atom_of_the_slab": "Re, by 0.15 Å", "adatom's_Bader_charge_e": 0.6, "adatom's_Hirshfeld_moment_muB": 0.0, "change_in_the_work_function_eV": -0.51, "adatom's_rough_share_of_the_motion_along_the_path": 0.95, "atoms_around_the_adatom_A": "Nb 0.00 0.00 0.00; Re 1.50 -0.20 -1.81; Re -1.50 -0.20 -1.81; Re 0.00 -2.41 -2.31; Re 0.00 1.21 -3.58; Re -2.73 -2.48 -2.36; Re 2.73 -2.48 -2.36"}, "saddle of the descent by exchange": {"energy_over_the_terrace_site_eV": 1.077, "nearest_neighbours_A": "1 Re at 2.42, 1 Re at 2.48, 1 Re at 2.68, 1 Re at 2.87", "distance_beyond_the_edge's_row_A": -0.74, "height_over_the_edge's_row_A": 1.53, "most_displaced_atom_of_the_slab": "Re, by 0.97 Å, with its neighbours 1 Nb at 2.42, 1 Re at 2.46, 1 Re at 2.49 Å", "adatom's_Bader_charge_e": 0.64, "adatom's_Hirshfeld_moment_muB": 0.0, "change_in_the_work_function_eV": -0.42, "adatom's_rough_share_of_the_motion_along_the_path": 0.27, "atoms_around_the_adatom_A": "Nb 0.00 0.00 0.00; Re -0.51 2.03 -1.21; Re 1.09 -1.36 -1.76; Re -1.69 -1.14 -1.74; Re 2.36 1.03 -1.27; Re -0.36 0.16 -3.57; Re -3.18 1.08 -1.32; Re 1.04 2.47 -3.11"}, "site at the step's foot": {"energy_over_the_terrace_site_eV": -0.956, "nearest_neighbours_A": "1 Re at 2.51, 2 Re at 2.67, 2 Re at 2.72", "distance_beyond_the_edge's_row_A": 2.32, "height_over_the_edge's_row_A": -0.11, "most_displaced_atom_of_the_slab": "Re, by 0.21 Å", "adatom's_Bader_charge_e": 0.77, "adatom's_Hirshfeld_moment_muB": 0.0, "change_in_the_work_function_eV": -0.17, "atoms_around_the_adatom_A": "Nb 0.00 0.00 0.00; Re 0.00 -0.92 -2.34; Re -1.41 1.47 -1.73; Re 1.41 1.47 -1.73; Re -1.42 -2.29 -0.35; Re 1.42 -2.29 -0.35; Re 2.72 -0.88 -2.03; Re -2.72 -0.88 -2.03; Re 0.00 3.75 -1.27; Re 0.00 1.14 -3.99"}, "saddle along the step's foot": {"energy_over_the_terrace_site_eV": -0.69, "nearest_neighbours_A": "1 Re at 2.40, 1 Re at 2.50, 1 Re at 2.60", "distance_beyond_the_edge's_row_A": 2.21, "height_over_the_edge's_row_A": -0.01, "most_displaced_atom_of_the_slab": "Re, by 0.19 Å", "adatom's_Bader_charge_e": 0.75, "adatom's_Hirshfeld_moment_muB": 0.0, "change_in_the_work_function_eV": -0.22, "adatom's_rough_share_of_the_motion_along_the_path": 0.85, "atoms_around_the_adatom_A": "Nb 0.00 0.00 0.00; Re 0.48 -2.32 -0.39; Re 0.44 1.67 -1.81; Re -0.96 -0.77 -2.29; Re 1.80 -0.75 -2.17; Re -2.35 -2.08 -0.49; Re -2.34 1.58 -1.83; Re 3.20 -2.19 -0.47; Re 3.18 1.59 -1.88"}}, "clean_surface": {"work_function_eV": {"r²SCAN+rVV10": 4.77, "PBEsol": 4.76, "RPBE": 4.51}}, "free_atom": {"moment_muB": {"r²SCAN+rVV10": 5.0, "PBEsol": 5.0, "RPBE": 5.0}, "has_fractional_occupations_in": ["PBEsol"]}, "run_times": ["r²SCAN+rVV10 relaxation of a bulk metal in the DFT code (2 atoms): 15 s on 8 vCPUs (AMD EPYC).", "r²SCAN+rVV10 relaxation of a clean slab (108 atoms): 2,513 s on 16 vCPUs (AMD EPYC 9755).", "search for sites and paths on the learned potential PET-MAD-S v1.6.0 (109 atoms): 772 s on 8 vCPUs (AMD EPYC).", "r²SCAN+rVV10 single points that steer the search in the DFT code, 5 runs (109 atoms): 22 to 48 s each on one H100.", "search for sites and paths on the learned potential PET-MAD-S v1.6.0, corrected to the DFT points so far, 3 runs (109 atoms): 437 to 823 s each on 8 vCPUs (AMD EPYC, Intel Xeon).", "r²SCAN+rVV10 points that settle a minimum, and its search for lower states, in the DFT code, 4 runs (109 atoms): 68 to 96 s each on one H100.", "r²SCAN+rVV10 points that settle a saddle, and its search for lower states, in the DFT code, 4 runs (109 atoms): 87 to 140 s each on one H100.", "r²SCAN+rVV10 single point of a clean slab, with the search for lower states, in the DFT code (108 atoms): 2,092 s on 16 vCPUs (AMD EPYC 9755).", "r²SCAN+rVV10 states of a free atom in the DFT code (1 atoms): 89 s on 8 vCPUs (AMD EPYC).", "r²SCAN+rVV10 single points for the adatom's vibrations in the DFT code, 6 runs (109 atoms): 33 to 46 s each on one H100.", "PBEsol relaxation of a bulk metal in the DFT code (2 atoms): 9 s on 8 vCPUs (AMD EPYC).", "PBEsol relaxation of a clean slab, 2 runs (108 atoms): 116 to 790 s each on 16 vCPUs (AMD EPYC, AMD EPYC 9755).", "PBEsol single point of a clean slab, with the search for lower states, in the DFT code (108 atoms): 512 s on 16 vCPUs (AMD EPYC).", "PBEsol states of a free atom in the DFT code (1 atoms): 28 s on 8 vCPUs (AMD EPYC).", "PBEsol points that settle a minimum, and its search for lower states, in the DFT code, 3 runs (109 atoms): 39 to 48 s each on one H100.", "PBEsol points that settle a saddle, and its search for lower states, in the DFT code, 4 runs (109 atoms): 53 to 71 s each on one H100.", "RPBE relaxation of a bulk metal in the DFT code (2 atoms): 8 s on 8 vCPUs (AMD EPYC).", "RPBE relaxation of a clean slab, 2 runs (108 atoms): 121 to 845 s each on 16 vCPUs (AMD EPYC, AMD EPYC 9755).", "RPBE single point of a clean slab, with the search for lower states, in the DFT code (108 atoms): 647 s on 16 vCPUs (AMD EPYC).", "RPBE states of a free atom in the DFT code (1 atoms): 17 s on 8 vCPUs (AMD EPYC).", "RPBE points that settle a minimum, and its search for lower states, in the DFT code, 3 runs (109 atoms): 40 to 41 s each on one H100.", "RPBE points that settle a saddle, and its search for lower states, in the DFT code, 4 runs (109 atoms): 47 to 57 s each on one H100."]}